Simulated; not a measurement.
{"formula": "K2NiTe2", "space_group": "Immm", "property": "Bader charges", "method": {"name": "r²SCAN+rVV10, with Bader's analysis of the density", "program": "our DFT code", "known_error": "In our tests on over 100 crystals, our DFT code's and VASP's mean charges of an element differed by 0.01 e in the median, and by about 0.3 e at most, in perchlorates, where our DFT code's match a calculation with all the electrons."}, "notes": ["A Bader charge is not an oxidation state: in a salt it's usually smaller, and in an alloy it also counts how the atoms share the space.", "Our own script averages the atoms' charges, and gives any maximum of the density on a bond between two like atoms of a non-metal or metalloid to those atoms.", "The values leave out spin–orbit coupling.", "The remaining notes are on the crystal's structure and ground state.", "Without spin–orbit coupling, a narrow gap in r²SCAN+rVV10 of a compound of Sb, Te, Hg or Tl can be too wide as well as too narrow."], "caution": "The crystal's structure or ground state is in some doubt; see the notes after the results.", "structure": {"cell": {"a": 3.821, "b": 7.837, "c": 10.192}, "sites": [["K", "4i", 0, 0, 0.3013], ["Ni", "2b", 0, 0.5, 0.5], ["Te", "4g", 0, 0.2124, 0]], "relaxed_in": "r²SCAN+rVV10", "starting_structure": "a calculated one, made by putting other elements into a structure from the Materials Project or the Crystallography Open Database and relaxing it with the learned potential PET-OMat"}, "values": {"mean_charges_e": {"K": 0.78, "Ni": 0.04, "Te": -0.79}, "mean_basin_volumes_Å3": {"K": 22.6, "Ni": 18.9, "Te": 44.3}}, "ground_state": {"method": "r²SCAN+rVV10", "program": "our DFT code", "energy_above_hull_meV_per_atom": 36, "magnetic_order": "none"}, "notes_on_the_results": {"notes": ["The remaining notes are on the crystal's structure and ground state.", "Learned potentials relaxed some other structures of this formula and put them higher, and DFT didn't calculate them, so one may still be lower."]}, "run_times": {"this_property": ["Our DFT code, r²SCAN+rVV10 single point with Bader charges (5 atoms, 288 k-points): 20 s on 4 vCPUs (Intel Xeon)."]}}